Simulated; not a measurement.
{"formula": "PdTiTeO6", "space_group": "P-31c", "property": "band gap and magnetic moments under pressure", "method": {"name": "r²SCAN, from cells of slightly less and more volume with the shape and atoms relaxed, at 0 K", "program": "dft", "known_error": "In our tests of r²SCAN on nine mostly stiff crystals without moments, the gap's dE/d ln V was on average 1.0 eV from the measured one and its dE/dP 7 meV per GPa, though a soft crystal's error per GPa can be many times that, and those tests say nothing of a magnet's slopes."}, "notes": ["The slopes leave out spin–orbit coupling, which can change them.", "The remaining notes are on the crystal's structure and ground state.", "A non-collinear magnetic order, of which none was calculated, may be lower.", "r²SCAN can choose the wrong magnetic order, or give one to a crystal that really has none."], "caution": "Some of these results are doubtful; see the notes after them.", "values": {"gap_slope_with_pressure_meV_per_GPa": null, "gap_slope_with_log_volume_eV": null, "least_direct_gap_slope_with_log_volume_eV": 0.78, "log_moment_slope_with_log_volume": 0.13, "hydrostatic_bulk_modulus_GPa": 129}, "structure": {"cell": {"a": 5.151, "c": 9.204}, "sites": [["Pd", "2b", 0, 0, 0], ["Ti", "2c", "1/3", "2/3", 0.25], ["Te", "2d", "2/3", "1/3", 0.25], ["O", "12i", 0.0053, 0.3672, 0.6363]], "relaxed_in": "r²SCAN", "starting_structure": "a calculated one from the Alexandria database"}, "ground_state": {"method": "r²SCAN", "program": "dft", "energy_above_hull_meV_per_atom": 58, "band_gap_eV": 1.66, "band_gap_with_spin_orbit_eV": 1.64, "magnetic_order": "antiferromagnetic"}, "notes_on_the_results": {"notes": ["With 2% less and more volume (steps of 0.02 in ln V), and the shape and atoms relaxed, in the same magnetic order, the pressure changes by +2.73 and −2.45 GPa, which is a bulk modulus of 129 GPa. Each 1% of volume changes a by 0.17% and c by 0.65%.", "The r²SCAN gap changes by −27 meV when squeezed and by +19 meV when stretched. Those make no single slope. The squeezed side alone gives a dE/d ln V of 1.35 eV and the stretched side 0.95, and neither counts as a result.", "The least direct gap changes by −19 meV when squeezed and by +12 meV when stretched, so its dE/d ln V is 0.78 eV and its dE/dP is −6.0 meV per GPa. The two sides differ, so that slope is rough.", "The integral of the spin density's size, which is 0.21 μB per atom, changes by −0.28% when squeezed and by +0.23% when stretched, so d ln m/d ln V is 0.13.", "A slope of under 1 eV in the volume is within the method's error, so even its sign is unsure.", "The remaining notes are on the crystal's structure and ground state.", "Without a U, the gap in r²SCAN of a compound with moments on an open d shell can be several times too narrow."]}, "run_times": {"this_property": ["r²SCAN relaxation in a fixed cell, 5 runs (18 atoms, 196 k-points, spin-polarised): from 13 s to 25 s (both of those: 4 steps) on 16 vCPUs, summing to 87 s.", "r²SCAN single point with band energies, 3 runs (18 atoms, 196 k-points, spin-polarised): from 13 s (bands at 33 k-points) to 16 s (bands at 34 k-points) on 16 vCPUs (AMD EPYC), summing to 45 s.", "Together these used 35 vCPU-minutes."]}}